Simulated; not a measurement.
{"formula": "Ba2PaSe2S2", "space_group": "I4/mmm", "property": "effective masses", "method": {"name": "r²SCAN+rVV10 without spin–orbit coupling or phonons, as the bare bands' conductivity masses, averaged over each edge's carriers at 300 K", "program": "The DFT code and BoltzTraP2 26.3.1"}, "notes": ["A carrier's mass is the harmonic mean over directions.", "The distance to the next band is the least at one k-point, among the states within 0.1 eV of the edge.", "The masses are averaged over magnetic domains.", "The moments are held in their order, which a real crystal may have lost at 300 K. Another order, even of nearly the same energy, can halve or double a heavy mass.", "Values are capped at 50 mₑ. A heavier mass is only rough, and the interpolation's noise can make it far too light.", "In reality an actinide's 5f bands are much changed by spin–orbit coupling and by correlation, which are left out, so the figures for any edge that is made of them are only a rough guide.", "The remaining notes are on the crystal's structure and ground state.", "Few compounds of Pa have been made, so a missing competing phase is likelier than usual.", "A partly filled 5f shell has several states in r²SCAN, and a calculation can end in one that is up to 0.1 eV per atom above the lowest, with another gap and another ranking of the magnetic orders.", "r²SCAN puts the filled 5f levels of protactinium too high and the empty ones too low, so the real gap may be much wider than r²SCAN's.", "With spin–orbit coupling a gap in r²SCAN+rVV10 is usually too narrow, so it needn't be nearer the real one than the gap without.", "r²SCAN+rVV10 can choose the wrong magnetic order, or give one to a crystal that really has none."], "caution": "Some of these results are doubtful; see the notes after them.", "structure": {"cell": {"a": 5.229, "c": 16.328}, "sites": [["Ba", "4e", 0, 0, 0.3661], ["Pa", "2a", 0, 0, 0], ["Se", "4e", 0, 0, 0.1711], ["S", "4c", 0, 0.5, 0]], "relaxed_in": "r²SCAN+rVV10", "starting_structure": "a calculated one from the Alexandria database"}, "values": {"electron_mass_mₑ": 8.0, "electron_masses_by_direction_mₑ": {"in the ab plane": 8.0, "along c": 8.0}, "electron_density_of_states_mass_mₑ": 10, "effective_density_of_conduction_states_at_300_K_per_cm3": 8.3e+20, "distance_to_the_next_conduction_band_of_its_spin_eV": 0.0, "hole_mass_mₑ": 0.33, "hole_masses_by_direction_mₑ": {"in the ab plane": 0.22, "along c": "over 50"}, "hole_density_of_states_mass_mₑ": 1.1, "effective_density_of_valence_states_at_300_K_per_cm3": 2.8e+19, "distance_to_the_next_valence_band_of_its_spin_eV": 2.47}, "ground_state": {"method": "r²SCAN+rVV10", "program": "dft", "energy_above_hull_meV_per_atom": 72, "magnetic_order": "antiferromagnetic"}, "notes_on_the_results": {"notes": ["Spin–orbit coupling, which is left out, takes much of r²SCAN+rVV10's gap, so the real masses may be far from these, and even several times lighter.", "Holes: 0.22 mₑ in the ab plane and 2800 along c, with a harmonic mean of 0.33. Their density-of-states mass, with all bands and valleys, is 1.07 mₑ. At the edge's own wavevector, the next band of its spin lies 2.64 eV lower. Among the states within 0.1 eV of the edge, that vertical distance falls to about 2.47 eV.", "HSE06 leaves no gap, so the real crystal may be a semimetal without these band edges.", "The magnetic cell is twice as large as the crystal's primitive cell. That folds the bands, so the next band can be the same one, brought from another wavevector.", "The remaining notes are on the crystal's structure and ground state.", "The ground state's moments on protactinium are the spins alone, without the orbital moments that spin–orbit coupling brings. The real moments on protactinium, and their order, may be quite different, or they may vanish.", "In its magnetic order, a distortion strains the crystal by up to 0.2%, which is averaged out in the structure that is given."], "on_the_method": {"known_error": "We have no test on magnets or on bands as narrow as its electrons', whose masses depend strongly on the functional, and whose real carriers often hop as small polarons."}}, "run_times": {"this_property": ["r²SCAN+rVV10 single point with band energies, 7 runs (14 atoms, 108 k-points, spin-polarised): from 25 s (bands at 36 k-points) to 88 s (bands at 268 k-points) on 16 vCPUs (Intel Xeon), summing to 7.3 min.", "BoltzTraP2, band interpolation and Boltzmann transport (14 atoms, 20 bands, 790 irreducible k-points): 33 s on 4 vCPUs (AMD EPYC).", "Together these used 2.0 vCPU-hours."]}}